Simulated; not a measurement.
{"formula": "CrZn2Al", "space_group": "P4/mmm", "property": "magnetic ground state among collinear orders", "method": {"name": "r²SCAN", "program": "dft", "known_error": "On metals of V to Ni other than oxides and halides in our tests, it told rightly whether a magnet has a net moment or is an antiferromagnet in 82 of 96, made strong magnets' net moments 14% too large on average, and gave moments to 13 of 22 that have no magnetic order. Its competing phases and elements may have used any of our builds. Put on one zero, their energies agreed within 0.13 meV per atom in nine of ten, but about one magnetic run in fifty ended in another state."}, "notes": ["The moments are spins alone, and a site's is that within a sphere whose radius is about 0.4 of its atom's shortest bond.", "r²SCAN puts the magnetic metals Cr, Fe and Co too low in energy beside many of their compounds, so one that has been made can seem unstable, most of all where that element is among its competing phases.", "Plain r²SCAN's moments in the antiferromagnetic metals that we tested were about right where the measured ones are large, but 1 to 2 μB too high where those are about 2 μB or less. Plain r²SCAN also gives moments, small or large, to many metals that have no magnetic order."], "caution": "Some of these results are doubtful; see the notes after them.", "structure": {"cell": {"a": 3.881, "c": 3.761}, "sites": [["Cr", "1a", 0, 0, 0], ["Zn", "2e", 0, 0.5, 0.5], ["Al", "1c", 0.5, 0.5, 0]], "relaxed_in": "r²SCAN", "starting_structure": "a calculated one from the Alexandria database"}, "values": {"magnetic_order": "antiferromagnetic", "kind_of_order_is_decided_in_this_method": true, "net_moment_μB_per_formula_unit": 0.0, "site_moments_μB": {"Cr": [3.04, -3.04], "Al": [0.09, -0.09]}, "list_of_orders": [{"order": "spins opposed in all of the Cr–Cr pairs at 3.83 Å and none at 3.88 Å", "energy_meV_per_magnetic_atom": -121}, {"order": "spins opposed in half of the Cr–Cr pairs at 3.83 Å and all at 3.88 Å", "energy_meV_per_magnetic_atom": -113}, {"order": "the ground state's order (spins opposed in none of the Cr–Cr pairs at 3.83 Å and all at 3.88 Å)", "energy_meV_per_magnetic_atom": -102}, {"order": "spins opposed in 1/4 of the Cr–Cr pairs at 3.83 Å and all at 3.88 Å", "energy_meV_per_magnetic_atom": -81}, {"order": "parallel spins", "energy_meV_per_magnetic_atom": 0}]}, "ground_state": {"method": "r²SCAN", "program": "dft", "energy_above_hull_meV_per_atom": 41}, "notes_on_the_results": {"notes": ["By their coarse meshes of k-points, the list's energies can be several meV off.", "Spins are opposed in all of the Cr–Cr pairs at 3.76 Å and in none at 3.88 Å. The spins form alternating (001) layers, 3.8 Å apart.", "This is the lowest state found from seven collinear starts. The list's distances and energies, per Cr, are from rougher runs with fewer k-points, on the structure relaxed from parallel spins. With the two compared states relaxed and with the full k-points, this state lies 127 meV per Cr below parallel spins. The order that is lowest in the list ends 9.2 meV per Cr above this one. The list leaves out further states, from +10.7 up."]}}